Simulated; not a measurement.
{"formula": "Nb12Sn3Bi", "space_group": "Pmmm", "property": "electric field gradients and quadrupole couplings", "method": {"name": "r²SCAN", "program": "dft", "known_error": "In our tests on 74 crystals, 83 quadrupole couplings of various elements lay typically 10% from the measured ones, and within 25% four times in five, though small ones can be far off."}, "notes": ["The gradients are for atoms at rest. Vzz is the tensor's principal value of largest size. A coupling is the size of eQVzz/h, for the isotope's tabulated quadrupole moment Q (Stone, IAEA, INDC(NDS)-0833, 2021, and for Bi arXiv:2503.19488). A site's number counts its element's sites in the structure's order. The gradients are calculated with harder PAW data than usual, which can change the gradients at elements other than Bi by about a tenth.", "Spin–orbit coupling is left out, which can move the gradients at and beside Sn and Bi. In our tests it moved some heavy elements' by next to nothing, and Bi's in Bi₂Se₃ by over half."], "caution": "Some of these results are doubtful; see the notes after them.", "structure": {"cell": {"a": 5.344, "b": 5.299, "c": 10.621}, "sites": [["Nb", "2m", 0, 0.2561, 0], ["Nb", "2n", 0, 0.2471, 0.5], ["Nb", "2s", 0.5, 0, 0.1265], ["Nb", "2s", 0.5, 0, 0.3713], ["Nb", "4x", 0.2491, 0.5, 0.2466], ["Sn", "1f", 0.5, 0.5, 0], ["Sn", "2q", 0, 0, 0.2496], ["Bi", "1h", 0.5, 0.5, 0.5]], "relaxed_in": "r²SCAN", "starting_structure": "a guess, made by putting other elements into another crystal's structure, and relaxing or resizing it with learned potentials"}, "values": {"sites": {"Nb1": {"Vzz_1e21_V_per_m2": 6.11, "asymmetry": 0.41, "isotope": "93Nb", "quadrupole_coupling_size_MHz": 47.3, "highest_NQR_line_MHz": 7.77}, "Nb2": {"Vzz_1e21_V_per_m2": -4.88, "asymmetry": 0.72, "isotope": "93Nb", "quadrupole_coupling_size_MHz": 37.7, "highest_NQR_line_MHz": 6.01}, "Nb3": {"Vzz_1e21_V_per_m2": 6.99, "asymmetry": 0.21, "isotope": "93Nb", "quadrupole_coupling_size_MHz": 54.1, "highest_NQR_line_MHz": 8.99}, "Nb4": {"Vzz_1e21_V_per_m2": -3.6, "asymmetry": 0.72, "isotope": "93Nb", "quadrupole_coupling_size_MHz": 27.9, "highest_NQR_line_MHz": 4.44}, "Nb5": {"Vzz_1e21_V_per_m2": 2.93, "asymmetry": 0.87, "isotope": "93Nb", "quadrupole_coupling_size_MHz": 22.6, "highest_NQR_line_MHz": 3.53}, "Sn1": {"Vzz_1e21_V_per_m2": -1.85, "asymmetry": 0.22}, "Sn2": {"Vzz_1e21_V_per_m2": 0.57, "asymmetry": 0.79}, "Bi": {"Vzz_1e21_V_per_m2": -3.54, "asymmetry": 0.9, "Vzz_axis": "along b", "isotope": "209Bi", "quadrupole_coupling_size_MHz": 36.1, "highest_NQR_line_MHz": 5.6}}}, "ground_state": {"method": "r²SCAN", "program": "dft", "energy_above_hull_meV_per_atom": 0, "magnetic_order": "none"}, "notes_on_the_results": {"notes": ["By Löwdin's projections, Bi's p orbital along the axis of Vzz holds 1.16 electrons, and the two across it 1.15 each on average. These counts move charge from anions to cations, so they compare only between sites with like neighbours, and to about 0.03 electron. In our tests an imbalance of under 0.2 electron followed the gradient poorly.", "At Nb1, Nb2, Nb3, Nb4, Nb5, Sn1 and Sn2, a coarser mesh of k-points may change the gradient by up to a quarter, or by 0.04 × 10²¹ V/m² where it is small.", "Where the asymmetry is near 1, Vzz's sign and axis say little."]}, "run_times": {"this_property": ["r²SCAN single point with electric field gradients, 2 runs (16 atoms, 800 eV cutoff): 51 s (294 k-points) and 1.8 min (648 k-points) on 16 vCPUs (Intel Xeon).", "r²SCAN single point (16 atoms, 294 k-points): 32 s on 16 vCPUs (Intel Xeon).", "Together these used 51 vCPU-minutes."]}}